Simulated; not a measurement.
{"formula": "Y6SeO12", "space_group": "R-3", "property": "point defect", "of": {"defect": "Ca on Y's site"}, "method": {"name": "r²SCAN supercell at one k-point, searched from several starting structures in PBEsol, relaxed in VASP, given its energies by single points in our DFT code, corrected for its size, and set against HSE06's band edges", "program": "VASP 6.6.1 for the supercells' structures, with our DFT code for their energies, our DFT code for the band edges and the permittivity, and pydefect 0.10.1 for the correction", "known_error": "Twenty-four acceptors' levels were 0.26 eV from measured ones on average, and mostly too deep, and localised holes were up to 0.8 eV too deep; formation energies were 0.5 eV off for Schottky and Frenkel pairs, nearly all in halides, and a like calculation of neutral oxygen vacancies was 0.8 eV off. All those tests but the oxygen vacancies' had VASP's energies for the supercells, and not our DFT code's. The cells weren't relaxed again in our DFT code, which would usually change the energies only slightly. A capture's relaxation and emission peak are more sensitive to that."}, "notes": ["Charges from +1 to −1 were calculated, in a supercell of 76 atoms whose images lie 9.7 Å apart. There, at one mean-value k-point, away from Γ, VASP relaxed nine defect structures with PBEsol, and then, with r²SCAN, the best at each charge that the defect held. A relaxation stops, often at its first step in the second functional, once it is predicted to gain under 4 meV more in the first or 8 meV in the second, and that gain is counted. One that runs out of steps may have up to 50 meV left. The size correction (after Kumagai and Oba) uses a static permittivity of 14.3 to 15.6 by axis.", "The remaining notes are on the crystal's structure and ground state.", "The gap in r²SCAN is typically 20 to 30% too narrow, by our tests."], "caution": "Some of these results are doubtful; see the notes after them.", "values": {"host_band_gap_eV": 3.92, "stable_charges": [1, 0, -1], "transition_levels": [{"charges": "+1/0", "above_valence_band_eV": null, "below_conduction_band_eV": null}, {"charges": "0/-1", "above_valence_band_eV": 1.23, "below_conduction_band_eV": 2.69, "kind": "hole localised at the defect"}], "formation_energy_with_fermi_level_at_valence_band_top_eV": {"+1": null, "0": 1.8, "-1": 3.03}, "formation_energy_with_fermi_level_in_mid_gap_eV": 1.07, "growth_for_these_energies": {"chemical_potentials_from_elements_at_0_K_eV": {"Ca": -6.57, "Y": -8.73}, "in_equilibrium_with": ["the phases into which the crystal would decompose, in its place", "solid Y₂O₃ from the Materials Project", "solid Y₂O₂(SeO₄) (structure by analogy)", "solid CaSeO₄ from the Materials Project", "solid Y₂(SeO₃)₃ (structure by analogy)"]}, "unpaired_electrons": {"+1": null, "0": 1, "-1": 0}, "capture_of_a_carrier": {"charge_before": 0, "captures": "electron", "zero_phonon_line_eV": 2.69, "relaxation_energy_eV": 1.15, "mean_phonon_energy_meV": 51, "huang_rhys_factor": 22.5, "classical_barrier_to_nonradiative_capture_eV": 0.52, "emission_peak_if_radiative_eV": 1.54, "emission_width_at_300_K_eV": 0.66}}, "structure": {"cell": {"a": 9.664, "c": 9.29}, "sites": [["Y", "18f", 0.045, 0.2554, 0.6456], ["Se", "3a", 0, 0, 0], ["O", "18f", 0.0337, 0.2266, 0.4033], ["O", "18f", 0.0436, 0.1772, 0.8925]], "relaxed_in": "r²SCAN", "starting_structure": "a guess, made by putting other elements into another crystal's structure, and relaxing or resizing it with learned potentials"}, "ground_state": {"method": "r²SCAN", "program": "our DFT code", "energy_above_hull_meV_per_atom": 8, "magnetic_order": "none"}, "notes_on_the_results": {"notes": ["Aligned by the mean electrostatic potential, HSE06's valence-band top lies 0.77 eV below r²SCAN's, and its conduction-band bottom 0.42 eV above r²SCAN's, whose gap is 2.72 eV with the supercell's settings. Unless it is said below, a deep level stays put while those edges move, so its depth changes by that edge's shift.", "The formation energies and levels are from single points in our DFT code with r²SCAN, at the same k-point, on the structures that VASP relaxed: the perfect cell's and the defect's at charges of +1, 0 and −1, and also as the trapped hole distorts it. The elements' energies are our DFT code's too, as the chemical potentials are. The structures, the spins, the orbitals that decide which states count and the relaxation that follows a capture are VASP's. So are r²SCAN's own gap and band edges above, and the energy by which the perfect crystal traps a carrier, which therefore compares only roughly with the energies here.", "The level (+1/0) isn't settled, since if the localised hole comes out too deep, it comes out too near the valence band. At the level (0/−1) the hole is localised on a pair of O that were 2.68 Å apart. Its energy is taken from the orbital that it empties, in the distorted cell with that orbital filled, since r²SCAN would spread it out, and moves with the valence-band top from r²SCAN to HSE06.", "At a charge of −1, it has 7 O at 2.21 to 2.70 Å, where Y had 7 O at 2.17 to 2.61 Å. At a charge of +1, it has 7 O at 2.17 to 2.57 Å, where Y had 7 O at 2.17 to 2.61 Å, and lies 0.3 Å off the site, and two O have formed a bond of 1.53 Å. At a charge of 0 the defect has the localised hole. It is shared by two O, which close from 2.68 to 2.45 Å and hold 49% and 23% of its orbital.", "By these energies the crystal can't form from O₂ at 1000 K and 1 bar (−1.10 eV for O), so, of the growths that its competing phases allow, the one that needs the least of that gas is taken, whether or not it is the best. These energies put the crystal 8 meV per atom above its competing phases of other formulas, which is within the functional's error, so it is taken as level with them, which narrows the chemical potentials' range or fixes them.", "At a charge of 0 the defect can capture an electron from the conduction-band bottom, which frees 2.69 eV. The atoms then move, by 2.7 amu^½ Å in mass-weighted distance, and give 1.15 eV to phonons, so the emission peaks at 1.54 eV. Of that relaxation, 0.34 eV is the correction for the cell's size, mostly for the ions' polarisation beyond it. The motion and its forces are only those within the cell. By the forces that set off that motion, the phonons' mean energy is 51 meV, and so the Huang–Rhys factor is 22. That makes the band 0.57 eV wide at half its height in the cold, and 0.66 eV at 300 K. The two states' parabolas cross 0.52 eV up, which is the classical barrier to capture without light. Any error in HSE06's gap passes into these energies. Stiff modes rule the phonons' mean energy, so the Huang–Rhys factor is a lower bound. The electron is taken from its band's edge, though by this method it first traps itself in this crystal, by perhaps 1.00 eV, which would lower the zero-phonon line by as much. In our tests in GaN, this method's emission peaks were 0.15 to 0.9 eV too low.", "By this method a hole also traps itself in the perfect crystal, by 0.72 eV, so no more than the rest of its depth binds it to the defect.", "With the Fermi level less than 0.89 eV below the conduction-band bottom its energy is below zero, so it would form until it had pushed the Fermi level back.", "The charge 0 is stable by only 0.28 eV, which is within this method's error, so it may not be stable at all. This Ca has no valence electron left to give once the defect's charge is −1, so at +1 the further holes are on the host's atoms. Only the nearest neighbours are listed, so longer bonds may be left out. HSE06 often makes so wide a gap too narrow, by a few tenths of an eV or, in the widest, by over 2 eV, so levels may lie further from one edge or both than is given, and one just inside the true gap may be missed. The edges' error also passes into the formation energies of charged states, and of those with a shallow or localised carrier.", "With two or more holes, this defect may have a lower structure than the search found, since two O atoms can then bond, and not every pair was tried. So the values that this is likeliest to change aren't given, and the others are for the structures that were found."]}, "run_times": {"this_property": ["Our DFT code, r²SCAN single point (19 atoms, 54 k-points): 7 s on 4 vCPUs (Intel Xeon).", "Our DFT code, HSE06 single point with band energies (19 atoms, 54 k-points, bands at 1 k-point): 68 s on 16 vCPUs (Intel Xeon).", "Our DFT code, r²SCAN single point with band energies (19 atoms, 100 k-points, bands at 4 k-points): 12 s on 4 vCPUs (Intel Xeon).", "Our DFT code, r²SCAN DFPT Γ-point phonons, permittivity and Born charges with their ground state (19 atoms, 81 k-points, further k-points of its own for the field's response): 54 s on 16 vCPUs (AMD EPYC).", "pydefect, finite-size charge corrections, 18 runs: 3 to 8 s each on 4 vCPUs, summing to 70 s.", "Our DFT code, r²SCAN single point, 5 runs (76 atoms, 1 k-point): from 29 s (charged cell) to 66 s (spin-polarised) on 4 vCPUs (Intel Xeon), summing to 3.3 min.", "Our DFT code, r²SCAN single point with band energies (19 atoms, 100 k-points, bands at 14 k-points): 18 s on 4 vCPUs (Intel Xeon).", "Its runs, timed or not, include those on the perfect crystal, and any on an element, but not those behind its hull of competing phases."]}}